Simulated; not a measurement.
{"material": "amorphous SiO₂/largely crystalline HfO₂ with an oxide layer of 50% Hg and 50% La", "family": "dipole layers between amorphous silica and largely crystalline hafnia", "design": {"dopant": "La", "codopant": "Hg", "share": 50}, "added_cations_1e14_per_cm2": {"Hg": 3.63, "La": 3.63}, "method": "Learned potentials made this structure. NEP89 quenched the two films, and PET-MAD relaxed them, and then, with every mass set to 25 u, melted the middle of the stack at 5000 K, held it at 3200 K for 4.5 ps, cooled it to 1400 K in 9 ps and then to 100 K, and relaxed it. r²SCAN at 500 eV (PAW, Γ point, dipole correction) then relaxed it for up to 12 steps, towards 0.12 eV/Å. Atoms tagged 0 stayed where the potentials put them, and those tagged 2 moved as one body. The undoped stacks' and crystalline oxides' values were calculated beforehand in the DFT code, with the same PAW files. A threshold shift is the vacuum step of a blank, which is the same stack with a layer of HfO₂, less this stack's.", "check_against_measurements": "This method missed its check: for six elements, differences between mean shifts were 0.32 V off, where 0.25 was allowed and predicting no change gives 0.44. That supports a large change's direction, and not its size. The other quantities are unchecked. No measured shift was compared for Hg.", "limits": "There is no silicon channel, gate metal or fixed charge, and the layer was put at the interface by hand. The potentials have no explicit long-range electrostatics. PET-MAD's energies favour large dipoles more than r²SCAN's do, so it probably exaggerates differences between layers. The slab's free faces can set its gap. The melt's height is fixed by an assumed volume for each oxide, which the added thickness mostly repeats.", "note": "This is one small glass. Its step scatters from glass to glass by 0.6 to 1.2 V, depending on the layer, so only the mean of many is a prediction. A state's shares are as the DFT code divides it among the atoms, and another division would give other shares.", "zero_of_the_shifts": "The blank only adds HfO₂ to HfO₂, which should shift nothing, yet its vacuum step lies 0.26 ± 0.05 V from that of the stack with no layer, for an unknown cause. So the zero of these shifts is unsure by about that much, and those from the blank were mostly more negative than the measured ones.", "r2SCAN": {"vacuum_step_hafnia_less_silica_eV": -0.97, "slab_gap_eV": 0.281, "highest_filled_state_shares": {"O": 0.91, "Si": 0.0, "Hf": 0.04, "La": 0.01, "Hg": 0.04}, "lowest_empty_state_shares": {"O": 0.78, "Si": 0.0, "Hf": 0.03, "La": 0.01, "Hg": 0.18}, "threshold_shift_V": -1.416, "largest_force_left_eV_per_angstrom": 0.11, "dopants": {"Hg": {"effective_coordination_number": 2.22, "oxygen_bond_angstrom": 2.096, "share_of_its_oxygens_on_Si": 0.22, "share_of_its_oxygens_on_Hf": 0.67}, "La": {"effective_coordination_number": 5.88, "oxygen_bond_angstrom": 2.448, "share_of_its_oxygens_on_Si": 0.42, "share_of_its_oxygens_on_Hf": 0.58}}, "Si_O_Si_bridges": 44, "oxygens_on_one_Si": 8, "O_O_bonds": 0}, "structure_from_the_learned_potentials": {"cell_angstrom": [10.5, 10.5, 29.0], "elements": "O Si Si Si O O O Si O O O Si Si O Si O Si Si Si O Si O O Si O O O Si Si O O O O O Si O O Si O O Si O O O O Si O O Si O O O O Si O Si O O O Si Si O O Si O O O O O O O O Hf O O Hf O O O O Hf O O Hf Hf O Hf O O O Hf O Hf O O O O O Hf O Hf O O O Hf O O Hf O O Hf Hf O O Hf O O O O Hf Hf O O O O Hf O Hf O O Hf O O O Hf O O O Hf O Hf O O Hf O La O O Hg O Hg O O La Hg La O O La Hg O O", "tags": "111000111110010001101110010110011100010110000011001010110000011100100001212122111212211222111112212121112212111121222211221111222212112222221121111111111111111111", "positions_angstrom": [[4.113, 4.194, 12.644], [4.005, 3.139, 11.401], [6.359, 7.415, 9.139], [1.159, 3.825, 5.943], [6.919, 7.622, 5.958], [6.469, 1.469, 6.18], [10.288, 4.142, 9.873], [9.572, 3.366, 11.11], [8.799, 9.921, 13.388], [7.671, 10.485, 10.924], [4.416, 10.401, 11.23], [8.874, 3.632, 6.268], [10.361, 4.846, 8.443], [4.634, 7.09, 18.124], [3.841, 4.795, 5.746], [1.033, 4.197, 7.529], [7.846, 0.888, 6.857], [8.253, 1.094, 9.928], [4.118, 9.346, 10.066], [4.77, 3.497, 5.348], [8.663, 5.473, 13.374], [1.302, 0.519, 13.288], [4.117, 1.08, 13.794], [8.081, 8.376, 6.842], [1.217, 0.791, 8.179], [9.226, 4.508, 12.197], [1.856, 8.238, 7.36], [4.971, 0.765, 12.484], [0.507, 10.492, 9.361], [8.982, 2.022, 6.562], [10.392, 9.069, 8.812], [6.682, 6.444, 10.399], [3.106, 8.283, 10.744], [1.955, 6.882, 12.53], [2.26, 1.358, 7.077], [3.602, 4.779, 7.346], [3.718, 9.927, 8.57], [7.57, 9.802, 12.384], [2.317, 4.683, 5.154], [5.298, 2.16, 11.657], [6.36, 6.869, 11.964], [7.567, 8.204, 8.402], [1.594, 2.268, 5.928], [10.159, 4.002, 5.316], [4.715, 6.122, 5.425], [6.066, 3.047, 6.231], [0.103, 2.333, 11.8], [5.504, 8.602, 9.77], [0.318, 7.854, 7.836], [0.245, 6.421, 8.609], [1.374, 0.058, 10.732], [8.157, 9.908, 6.301], [2.639, 2.255, 11.51], [4.162, 3.597, 8.288], [8.207, 2.606, 10.564], [3.32, 7.76, 12.313], [7.372, 3.883, 5.706], [3.384, 2.216, 7.889], [7.768, 0.681, 8.443], [3.17, 9.232, 7.194], [5.41, 7.195, 6.435], [4.072, 3.817, 9.897], [7.11, 8.274, 12.218], [1.37, 1.277, 11.892], [5.585, 6.609, 7.95], [2.811, 0.039, 6.3], [9.814, 0.942, 9.75], [9.612, 7.793, 6.715], [8.996, 4.578, 7.591], [4.389, 8.449, 6.503], [5.712, 3.369, 7.802], [3.247, 8.849, 13.48], [4.206, 0.081, 23.417], [1.729, 7.035, 18.188], [5.679, 0.082, 22.032], [2.909, 0.031, 19.657], [2.914, 8.839, 23.789], [8.199, 7.08, 21.838], [7.112, 0.194, 18.182], [7.073, 8.882, 20.178], [8.009, 3.595, 16.383], [8.202, 3.581, 21.839], [9.555, 9.032, 19.285], [4.207, 3.582, 23.42], [6.791, 5.334, 22.324], [4.289, 8.933, 19.783], [0.518, 5.367, 18.574], [5.674, 7.083, 22.03], [0.108, 1.831, 23.84], [0.107, 8.833, 23.843], [5.632, 1.792, 18.603], [1.513, 8.642, 15.771], [8.461, 3.624, 19.679], [6.991, 1.806, 20.246], [1.728, 5.343, 20.231], [2.953, 0.082, 21.832], [5.354, 8.83, 23.845], [1.843, 8.797, 20.289], [9.459, 3.581, 23.42], [9.711, 6.881, 17.836], [1.54, 5.336, 22.318], [1.803, 1.81, 20.191], [9.444, 6.837, 13.718], [9.57, 5.418, 20.037], [1.544, 1.834, 22.317], [0.423, 7.085, 22.027], [7.087, 3.285, 18.238], [6.794, 1.832, 22.325], [4.246, 1.747, 19.976], [1.632, 10.168, 18.11], [5.783, 8.863, 18.341], [8.553, 7.234, 19.669], [5.679, 3.583, 22.033], [6.998, 5.247, 20.082], [1.543, 8.834, 22.316], [0.428, 0.083, 22.026], [0.105, 5.333, 23.843], [5.352, 5.333, 23.846], [1.73, 3.812, 18.154], [3.065, 3.551, 19.664], [9.456, 7.082, 23.42], [8.205, 0.076, 21.84], [4.182, 5.342, 19.898], [9.045, 1.876, 16.266], [4.593, 3.541, 18.181], [8.384, 0.142, 19.746], [2.951, 3.584, 21.836], [9.461, 0.08, 23.419], [8.165, 5.334, 23.794], [8.168, 1.834, 23.795], [0.471, 8.625, 17.508], [2.911, 5.338, 23.789], [6.641, 5.246, 16.608], [9.481, 1.815, 19.468], [6.792, 8.832, 22.323], [2.947, 7.091, 21.834], [0.426, 3.584, 22.028], [2.915, 1.835, 23.788], [4.204, 7.084, 23.418], [5.355, 1.832, 23.846], [3.153, 7.164, 19.675], [6.468, 2.438, 15.559], [8.165, 8.831, 23.796], [5.71, 5.338, 18.455], [1.901, 1.418, 16.155], [7.727, 0.202, 15.586], [7.08, 5.806, 12.967], [8.604, 4.686, 14.79], [0.46, 1.783, 17.762], [4.781, 6.986, 12.287], [5.282, 3.398, 14.198], [4.503, 0.158, 17.879], [7.139, 7.208, 18.302], [7.929, 7.124, 16.047], [1.816, 5.102, 13.555], [3.286, 10.202, 15.538], [6.295, 8.862, 16.31], [6.351, 0.122, 13.112], [0.476, 8.777, 13.76], [1.712, 2.998, 14.932], [9.442, 4.141, 17.846], [9.417, 9.069, 16.205]]}, "structure_after_r2SCAN": {"cell_angstrom": [10.5, 10.5, 29.0], "elements": "O Si Si Si O O O Si O O O Si Si O Si O Si Si Si O Si O O Si O O O Si Si O O O O O Si O O Si O O Si O O O O Si O O Si O O O O Si O Si O O O Si Si O O Si O O O O O O O O Hf O O Hf O O O O Hf O O Hf Hf O Hf O O O Hf O Hf O O O O O Hf O Hf O O O Hf O O Hf O O Hf Hf O O Hf O O O O Hf Hf O O O O Hf O Hf O O Hf O O O Hf O O O Hf O Hf O O Hf O La O O Hg O Hg O O La Hg La O O La Hg O O", "tags": "111000111110010001101110010110011100010110000011001010110000011100100001212122111212211222111112212121112212111121222211221111222212112222221121111111111111111111", "positions_angstrom": [[3.903, 4.211, 12.614], [3.886, 3.178, 11.354], [6.358, 7.42, 9.119], [1.159, 3.825, 5.943], [6.919, 7.622, 5.958], [6.469, 1.469, 6.18], [10.296, 4.062, 9.835], [9.529, 3.316, 11.052], [8.723, 9.848, 13.239], [7.702, 10.333, 10.79], [4.365, 10.397, 11.193], [8.874, 3.632, 6.268], [10.361, 4.846, 8.443], [4.24, 7.14, 17.647], [3.841, 4.795, 5.746], [1.033, 4.197, 7.529], [7.846, 0.888, 6.857], [8.254, 1.052, 9.909], [4.115, 9.336, 10.028], [4.77, 3.497, 5.348], [8.544, 5.457, 13.196], [1.314, 0.54, 13.301], [4.087, 1.055, 13.712], [8.081, 8.376, 6.842], [1.217, 0.791, 8.179], [9.12, 4.524, 12.032], [1.856, 8.238, 7.36], [4.924, 0.823, 12.383], [0.492, 10.497, 9.349], [8.982, 2.022, 6.562], [10.392, 9.069, 8.812], [6.694, 6.45, 10.375], [3.052, 8.266, 10.589], [1.806, 6.773, 12.183], [2.26, 1.358, 7.077], [3.602, 4.779, 7.346], [3.718, 9.927, 8.57], [7.473, 9.764, 12.266], [2.317, 4.683, 5.154], [5.2, 2.229, 11.594], [6.222, 6.842, 11.896], [7.567, 8.204, 8.402], [1.594, 2.268, 5.928], [10.159, 4.002, 5.316], [4.715, 6.122, 5.425], [6.066, 3.047, 6.231], [0.031, 2.32, 11.842], [5.508, 8.594, 9.783], [0.318, 7.854, 7.836], [0.245, 6.421, 8.609], [1.27, 0.01, 10.786], [8.157, 9.908, 6.301], [2.556, 2.239, 11.418], [4.162, 3.597, 8.288], [8.152, 2.537, 10.58], [3.18, 7.65, 12.115], [7.372, 3.883, 5.706], [3.384, 2.216, 7.889], [7.768, 0.681, 8.443], [3.17, 9.232, 7.194], [5.41, 7.195, 6.435], [4.004, 3.876, 9.878], [6.848, 8.284, 12.282], [1.315, 1.285, 11.892], [5.585, 6.609, 7.95], [2.811, 0.039, 6.3], [9.819, 0.988, 9.712], [9.612, 7.793, 6.715], [8.996, 4.578, 7.591], [4.389, 8.449, 6.503], [5.712, 3.369, 7.802], [3.025, 8.711, 13.301], [3.846, 0.145, 22.967], [1.361, 7.074, 17.756], [5.318, 0.146, 21.582], [2.66, 0.084, 19.233], [2.553, 8.903, 23.339], [7.838, 7.145, 21.387], [6.717, 0.243, 17.751], [6.702, 8.936, 19.713], [7.712, 3.658, 16.112], [7.841, 3.646, 21.389], [9.192, 9.044, 18.939], [3.846, 3.646, 22.969], [6.43, 5.399, 21.873], [3.96, 8.954, 19.365], [0.165, 5.426, 18.168], [5.313, 7.147, 21.58], [-0.253, 1.896, 23.39], [-0.254, 8.897, 23.392], [5.296, 1.889, 18.111], [1.049, 8.741, 15.426], [8.11, 3.728, 19.325], [6.662, 1.85, 19.78], [1.427, 5.4, 19.77], [2.592, 0.147, 21.381], [4.994, 8.895, 23.395], [1.518, 8.846, 19.796], [9.098, 3.646, 22.97], [9.321, 6.889, 17.44], [1.179, 5.4, 21.868], [1.453, 1.878, 19.659], [9.294, 6.845, 13.474], [9.257, 5.474, 19.67], [1.183, 1.898, 21.866], [0.062, 7.149, 21.577], [6.694, 3.476, 17.931], [6.433, 1.896, 21.875], [3.922, 1.846, 19.524], [1.179, 10.23, 17.839], [5.416, 8.893, 17.898], [8.154, 7.226, 19.253], [5.318, 3.647, 21.582], [6.699, 5.391, 19.651], [1.182, 8.898, 21.865], [0.067, 0.148, 21.576], [-0.256, 5.398, 23.392], [4.991, 5.397, 23.395], [1.367, 3.876, 17.691], [2.742, 3.642, 19.191], [9.096, 7.147, 22.969], [7.844, 0.14, 21.389], [3.893, 5.39, 19.45], [8.837, 1.924, 16.064], [4.209, 3.611, 17.674], [7.977, 0.128, 19.33], [2.59, 3.648, 21.385], [9.1, 0.144, 22.968], [7.804, 5.399, 23.343], [7.807, 1.898, 23.344], [0.036, 8.636, 17.179], [2.55, 5.402, 23.339], [6.304, 5.262, 16.127], [9.118, 1.835, 19.026], [6.431, 8.897, 21.872], [2.586, 7.156, 21.383], [0.065, 3.649, 21.577], [2.554, 1.899, 23.338], [3.843, 7.148, 22.968], [4.994, 1.896, 23.395], [2.811, 7.186, 19.22], [6.139, 2.39, 15.564], [7.804, 8.896, 23.345], [5.378, 5.411, 18.007], [1.417, 1.476, 16.037], [7.427, 0.238, 15.315], [6.936, 5.786, 12.907], [8.522, 4.662, 14.596], [0.06, 1.731, 17.533], [4.632, 6.875, 12.147], [4.98, 3.434, 14.206], [4.085, 0.21, 17.489], [6.74, 7.236, 17.846], [7.542, 7.202, 15.584], [1.596, 5.171, 13.446], [2.904, 10.224, 15.204], [5.89, 8.934, 15.876], [6.36, 0.257, 12.94], [0.354, 8.698, 13.294], [1.336, 3.225, 14.987], [9.096, 4.177, 17.52], [8.917, 9.129, 16.071]]}, "run_times": ["melt and quench of 2 cells with the learned potential PET-MAD, 64 runs (162 atoms): 2,483 to 5,645 s each on 4 vCPUs (AMD EPYC, Intel Xeon).", "r²SCAN relaxation, 117 runs (162 atoms): 129 to 1,489 s each on 16 vCPUs (AMD EPYC, Intel Xeon).", "HSE06 single point, 3 runs (162 atoms): 426 to 849 s each on 16 vCPUs (AMD EPYC, Intel Xeon)."]}